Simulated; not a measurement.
{"formula": "GeV4Se4S4", "space_group": "F-43m", "property": "band gap", "method": {"name": "HSE06, without phonons or spin–orbit coupling", "program": "dft", "known_error": "In our tests on 44 magnetic insulators of 3d metals, HSE06 missed the measured gap, mostly an edge of absorption, by 0.7 eV on average, and was usually too wide."}, "notes": ["Whether the gap is direct is judged in the zone of the magnetic cell, which is twice as large as the crystal's primitive cell and folds its bands.", "HSE06 can open a false gap in a magnetic chalcogenide, pnictide or intermetallic compound of V, Cr, Fe, Co or Ni that is really a metal, or make a real gap far too wide: in one of our tests three times the measured one.", "The remaining notes are on the crystal's structure and ground state.", "r²SCAN can choose the wrong magnetic order, or give one to a crystal that really has none."], "caution": "Some of these results are doubtful; see the notes after them.", "structure": {"cell": {"a": 10.149}, "sites": [["Ge", "4a", 0, 0, 0], ["V", "16e", 0.3968, 0.3968, 0.3968], ["Se", "16e", 0.1358, 0.1358, 0.1358], ["S", "16e", 0.6225, 0.6225, 0.6225]], "relaxed_in": "r²SCAN", "starting_structure": "a calculated one from the Open Quantum Materials Database"}, "values": {"band_gap_eV": 0.74, "gap_type": "direct", "least_direct_gap_eV": 0.74}, "ground_state": {"method": "r²SCAN", "program": "dft", "energy_above_hull_meV_per_atom": 9, "band_gap_eV": 0.29, "magnetic_order": "antiferromagnetic", "kind_of_order_is_decided_in_this_method": false}, "notes_on_the_results": {"notes": ["HSE06's state is the lower of two that were found with the d or f orbitals filled differently, by 18 meV per atom.", "The remaining notes are on the crystal's structure and ground state.", "The magnetic order is undecided, since the states that were compared may fill their orbitals differently.", "In its magnetic order, a distortion strains the crystal by up to 1.0% and shifts atoms by up to 0.02 Å, which is averaged out in the structure that is given.", "Calculated moments can open a gap as narrow as this crystal's in one that is really a metal, as r²SCAN's do in TaSe₂, though a real gap may also be wider."]}, "run_times": {"this_property": ["HSE06 single point with band energies, 3 runs (26 atoms, 18 k-points, spin-polarised): from 8.1 min (bands at 7 k-points) to 14 min (bands at 13 k-points) on 32 vCPUs (AMD EPYC), summing to 32 min.", "PBEsol+U single point, 3 runs (26 atoms, 4 k-points, spin-polarised): 15 to 29 s each on 4 vCPUs (AMD EPYC), summing to 61 s.", "PBEsol+U search for the lowest filling of the orbitals (26 atoms, 4 k-points, spin-polarised, light settings): 6.9 min on 4 vCPUs (AMD EPYC).", "PBEsol+U single point (26 atoms, 4 k-points, spin-polarised): 15 s on 4 vCPUs (AMD EPYC).", "Together these used 18 vCPU-hours."]}}